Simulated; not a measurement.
{"material": "amorphous SiO₂/largely crystalline HfO₂ with an oxide layer of 50% Ba and 50% In, at 3.6×10¹⁴ cations/cm²", "family": "thinner and thicker dipole layers between amorphous silica and largely crystalline hafnia", "design": {"dopant": "Ba", "codopant": "In", "share": 50, "cations": 4}, "added_cations_1e14_per_cm2": {"Ba": 1.81, "In": 1.81}, "method": "Learned potentials made this structure. NEP89 quenched the two films, and PET-MAD relaxed them, and then, with every mass set to 25 u, melted the middle of the stack at 5000 K, held it at 3200 K for 4.5 ps, cooled it to 1400 K in 9 ps and then to 100 K, and relaxed it. r²SCAN at 500 eV (PAW, Γ point, dipole correction) then relaxed it for up to 12 steps, towards 0.12 eV/Å. Atoms tagged 0 stayed where the potentials put them, and those tagged 2 moved as one body. The undoped stacks' and crystalline oxides' values were calculated beforehand in the DFT code, with the same PAW files. A threshold shift is the vacuum step of a blank, which is the same stack with a layer of HfO₂, less this stack's. The blank's layer has as many cations as this one. What HSE06 adds to the blank is taken from a blank with eight. No cell was tested for whether bonds still join the silica to the hafnia.", "check_against_measurements": "At this dose the method failed its check. With La, Al and Y, mean shifts from the blank were 0.165 V off, where predicting no shift gives 0.166, though the three came out in the measured order. From the stack with no layer, which wasn't the check's zero, they were 0.05 V off. The measured values were interpolated or scaled from other doses, and the other elements and quantities are unchecked at this one. No measured shift was compared for Ba. No measured shift was compared for In.", "limits": "There is no silicon channel, gate metal or fixed charge, and the layer was put at the interface by hand. The potentials have no explicit long-range electrostatics. PET-MAD's energies favour large dipoles more than r²SCAN's do, so it probably exaggerates differences between layers. The slab's free faces can set its gap. The melt's height is fixed by an assumed volume for each oxide, which the added thickness mostly repeats.", "note": "This is one small glass. Its step scatters from glass to glass by 0.6 to 1.2 V, depending on the layer, so only the mean of many is a prediction. A state's shares are as the DFT code divides it among the atoms, and another division would give other shares.", "zero_of_the_shifts": "The blank only adds HfO₂ to HfO₂, which should shift nothing, yet its vacuum step lies 0.21 ± 0.05 V from that of the stack with no layer, for an unknown cause. So the zero of these shifts is unsure by about that much, and those from the blank were mostly more negative than the measured ones.", "threshold_shift_of_all_cells_V": {"mean": -0.468, "standard_error": 0.082, "cells": 128, "mean_from_the_stack_with_no_layer": -0.255}, "r2SCAN": {"vacuum_step_hafnia_less_silica_eV": -2.004, "slab_gap_eV": 3.137, "highest_filled_state_shares": {"O": 0.91, "Si": 0.04, "Hf": 0.0, "In": 0.0, "Ba": 0.05}, "lowest_empty_state_shares": {"O": 0.4, "Si": 0.0, "Hf": 0.59, "In": 0.0, "Ba": 0.0}, "threshold_shift_V": 0.691, "largest_force_left_eV_per_angstrom": 0.106, "dopants": {"Ba": {"effective_coordination_number": 5.57, "oxygen_bond_angstrom": 2.728, "share_of_its_oxygens_on_Si": 0.45, "share_of_its_oxygens_on_Hf": 0.64}, "In": {"effective_coordination_number": 4.55, "oxygen_bond_angstrom": 2.122, "share_of_its_oxygens_on_Si": 0.6, "share_of_its_oxygens_on_Hf": 0.5}}, "Si_O_Si_bridges": 43, "oxygens_on_one_Si": 10, "O_O_bonds": 0}, "structure_from_the_learned_potentials": {"cell_angstrom": [10.5, 10.5, 28.0], "elements": "O Si O Si O O O Si Si Si Si O O O O O O O Si O O O O O O O O Si Si O O O Si Si Si Si O O O O O Si O Si Si O O Si O O O Si Si Si O O Si O O O O O O O O O O Si Si O O Si O O O O Hf O Hf O Hf O O O O O O O Hf O O O O Hf O Hf Hf Hf Hf Hf O O O O O O O O Hf Hf O O O O O O O O Hf Hf O O Hf O Hf O O Hf O Hf O Hf O O Hf O Hf O Hf Hf O Hf O O O In Ba O O In O Ba O", "tags": "111000110111011110001100110111010010110011110001111000000001000001000001122112111111121221121221221122221211112111222112122222222112112122121122111111111", "positions_angstrom": [[8.656, 5.341, 13.152], [3.888, 0.525, 11.977], [6.943, 2.391, 10.354], [8.991, 2.382, 6.546], [5.299, 9.043, 7.445], [9.316, 6.219, 5.46], [8.894, 0.576, 17.344], [9.904, 0.869, 11.428], [4.609, 7.704, 8.028], [1.358, 3.501, 11.438], [6.242, 2.712, 11.814], [1.657, 9.674, 9.334], [9.418, 9.768, 7.807], [2.727, 7.278, 14.613], [6.834, 5.674, 9.846], [2.376, 3.197, 12.605], [4.218, 5.333, 9.699], [3.86, 3.095, 8.333], [1.38, 1.75, 6.905], [6.755, 5.609, 5.452], [0.219, 2.265, 11.28], [4.543, 7.957, 9.584], [10.026, 8.776, 5.459], [5.055, 3.831, 6.194], [5.584, 4.216, 11.677], [8.947, 0.774, 10.066], [8.08, 2.36, 7.9], [4.048, 8.068, 11.093], [9.699, 5.78, 11.967], [10.153, 7.3, 12.322], [10.437, 7.407, 7.658], [7.174, 2.701, 13.105], [5.292, 5.45, 6.126], [2.692, 6.386, 6.477], [2.476, 0.548, 9.408], [8.342, 5.941, 9.086], [4.927, 6.786, 11.715], [9.318, 5.565, 10.329], [0.071, 2.704, 6.818], [8.96, 0.892, 5.841], [1.996, 3.987, 9.976], [1.145, 8.906, 10.654], [0.498, 4.786, 12.059], [1.379, 7.807, 15.229], [9.948, 10.167, 6.309], [8.339, 5.241, 7.645], [8.464, 3.611, 5.627], [7.672, 1.447, 9.246], [9.059, 0.46, 12.753], [4.52, 9.492, 11.715], [5.1, 1.561, 12.026], [4.161, 2.634, 6.811], [5.199, 0.071, 7.96], [8.218, 5.172, 6.026], [0.951, 0.298, 6.307], [2.693, 2.35, 6.139], [10.4, 7.28, 6.027], [2.547, 5.174, 7.57], [3.906, 0.121, 8.938], [10.33, 8.231, 10.051], [8.208, 7.57, 8.926], [5.4, 6.366, 7.493], [3.919, 6.022, 5.443], [6.625, 0.3, 8.668], [1.715, 1.569, 8.468], [2.768, 1.018, 10.906], [4.995, 1.237, 6.834], [9.597, 8.398, 8.657], [3.162, 4.442, 8.898], [3.12, 7.67, 7.371], [1.366, 6.71, 5.625], [5.484, 5.498, 10.703], [8.573, 5.922, 17.931], [1.887, 9.754, 22.553], [1.888, 6.256, 22.557], [9.047, 8.24, 17.221], [3.197, 4.648, 18.47], [1.885, 2.754, 22.553], [7.55, 1.378, 18.537], [6.248, 8.025, 17.077], [10.303, 9.804, 17.004], [8.186, 8.106, 14.559], [3.456, 6.611, 18.344], [6.275, 6.193, 18.963], [5.962, 0.789, 17.238], [4.292, 4.506, 20.544], [0.694, 6.315, 18.95], [9.542, 4.512, 20.542], [3.038, 8.005, 22.129], [3.594, 1.958, 15.497], [0.639, 9.786, 18.874], [9.545, 8.004, 20.544], [7.081, 5.599, 15.734], [3.034, 1.004, 22.126], [6.813, 1.007, 20.74], [6.946, 4.594, 17.712], [0.452, 9.754, 21.024], [5.703, 6.256, 21.028], [8.811, 6.688, 15.791], [7.512, 7.749, 18.597], [9.538, 1.011, 20.541], [1.567, 4.506, 20.739], [9.578, 9.758, 22.492], [9.576, 2.758, 22.493], [3.391, 2.47, 18.284], [9.58, 6.256, 22.499], [8.466, 3.235, 18.32], [9.579, 4.445, 16.038], [2.081, 7.89, 18.657], [4.935, 2.496, 16.825], [6.817, 4.507, 20.738], [3.269, 9.745, 18.489], [0.639, 2.636, 18.922], [1.359, 0.718, 16.712], [4.288, 1.006, 20.543], [7.139, 6.256, 22.556], [4.329, 9.757, 22.501], [3.025, 0.277, 13.302], [2.735, 0.236, 15.174], [8.284, 1.006, 22.125], [6.736, 3.112, 16.184], [4.329, 6.253, 22.497], [8.288, 8.005, 22.128], [1.572, 8.005, 20.737], [3.034, 4.504, 22.127], [7.136, 2.758, 22.555], [6.819, 8.004, 20.739], [5.699, 2.757, 21.027], [7.138, 9.754, 22.554], [1.989, 1.129, 18.583], [2.403, 8.029, 11.231], [5.7, 9.755, 21.028], [6.642, 9.694, 19.018], [0.208, 6.712, 15.142], [0.449, 2.756, 21.024], [1.638, 4.48, 17.305], [8.286, 4.506, 22.127], [1.563, 1.005, 20.737], [5.076, 9.545, 17.559], [0.451, 6.257, 21.028], [6.044, 2.824, 18.832], [10.195, 4.449, 18.002], [4.294, 8.011, 20.546], [4.326, 2.755, 22.496], [4.189, 9.576, 15.762], [9.529, 9.013, 13.259], [5.366, 7.367, 14.532], [0.518, 10.072, 11.617], [0.7, 9.326, 14.82], [7.897, 3.921, 14.536], [1.458, 8.255, 16.825], [1.669, 4.466, 14.581], [4.742, 4.508, 17.229]]}, "structure_after_r2SCAN": {"cell_angstrom": [10.5, 10.5, 28.0], "elements": "O Si O Si O O O Si Si Si Si O O O O O O O Si O O O O O O O O Si Si O O O Si Si Si Si O O O O O Si O Si Si O O Si O O O Si Si Si O O Si O O O O O O O O O O Si Si O O Si O O O O Hf O Hf O Hf O O O O O O O Hf O O O O Hf O Hf Hf Hf Hf Hf O O O O O O O O Hf Hf O O O O O O O O Hf Hf O O Hf O Hf O O Hf O Hf O Hf O O Hf O Hf O Hf Hf O Hf O O O In Ba O O In O Ba O", "tags": "111000110111011110001100110111010010110011110001111000000001000001000001122112111111121221121221221122221211112111222112122222222112112122121122111111111", "positions_angstrom": [[8.741, 5.474, 13.119], [3.925, 0.552, 11.92], [6.938, 2.417, 10.315], [8.991, 2.382, 6.546], [5.299, 9.043, 7.445], [9.316, 6.219, 5.46], [9.076, 0.749, 17.112], [9.912, 0.924, 11.378], [4.609, 7.704, 8.028], [1.374, 3.523, 11.397], [6.276, 2.735, 11.785], [1.675, 9.667, 9.331], [9.418, 9.768, 7.807], [2.902, 7.549, 14.354], [6.848, 5.668, 9.858], [2.436, 3.227, 12.524], [4.218, 5.33, 9.705], [3.86, 3.095, 8.333], [1.38, 1.75, 6.905], [6.755, 5.609, 5.452], [0.231, 2.311, 11.24], [4.54, 7.948, 9.582], [10.026, 8.776, 5.459], [5.055, 3.831, 6.194], [5.576, 4.222, 11.675], [8.962, 0.81, 10.025], [8.08, 2.36, 7.9], [4.054, 8.078, 11.089], [9.794, 5.856, 11.921], [10.302, 7.358, 12.285], [10.437, 7.407, 7.658], [7.266, 2.779, 13.029], [5.292, 5.45, 6.126], [2.692, 6.386, 6.477], [2.478, 0.547, 9.395], [8.342, 5.941, 9.086], [4.942, 6.797, 11.706], [9.356, 5.603, 10.312], [0.071, 2.704, 6.818], [8.96, 0.892, 5.841], [1.968, 4.009, 9.931], [1.15, 8.914, 10.653], [0.553, 4.823, 12.039], [1.556, 8.007, 15.028], [9.948, 10.167, 6.309], [8.339, 5.241, 7.645], [8.464, 3.611, 5.627], [7.667, 1.454, 9.226], [9.057, 0.533, 12.692], [4.549, 9.511, 11.678], [5.157, 1.564, 12.031], [4.161, 2.634, 6.811], [5.199, 0.071, 7.96], [8.218, 5.172, 6.026], [0.951, 0.298, 6.307], [2.693, 2.35, 6.139], [10.4, 7.28, 6.027], [2.547, 5.174, 7.57], [3.906, 0.121, 8.938], [10.322, 8.268, 10.05], [8.208, 7.57, 8.926], [5.4, 6.366, 7.493], [3.919, 6.022, 5.443], [6.625, 0.3, 8.668], [1.715, 1.569, 8.468], [2.802, 1.066, 10.868], [4.995, 1.237, 6.834], [9.597, 8.398, 8.657], [3.162, 4.442, 8.898], [3.12, 7.67, 7.371], [1.366, 6.71, 5.625], [5.486, 5.503, 10.698], [8.81, 6.097, 17.751], [2.153, 9.965, 22.346], [2.154, 6.468, 22.351], [9.285, 8.397, 17.007], [3.418, 4.861, 18.284], [2.151, 2.965, 22.347], [7.746, 1.581, 18.286], [6.487, 8.216, 16.892], [10.494, 9.987, 16.787], [8.289, 8.16, 14.416], [3.688, 6.826, 18.14], [6.513, 6.406, 18.771], [6.111, 0.972, 17.088], [4.558, 4.718, 20.337], [0.946, 6.527, 18.745], [9.807, 4.723, 20.336], [3.304, 8.216, 21.922], [3.833, 2.107, 15.305], [0.85, 9.979, 18.669], [9.811, 8.215, 20.338], [7.269, 5.707, 15.627], [3.3, 1.216, 21.919], [7.079, 1.218, 20.534], [7.16, 4.78, 17.573], [0.718, 9.966, 20.817], [5.968, 6.467, 20.821], [9.027, 6.767, 15.618], [7.76, 7.953, 18.385], [9.804, 1.222, 20.334], [1.833, 4.718, 20.532], [9.844, 9.97, 22.285], [9.842, 2.97, 22.287], [3.599, 2.667, 18.099], [9.846, 6.467, 22.293], [8.702, 3.417, 18.167], [9.791, 4.587, 15.866], [2.297, 8.091, 18.443], [5.127, 2.686, 16.658], [7.083, 4.719, 20.531], [3.472, 9.967, 18.304], [0.878, 2.845, 18.728], [1.541, 0.924, 16.524], [4.554, 1.217, 20.337], [7.405, 6.467, 22.35], [4.595, 9.968, 22.295], [3.02, 0.306, 13.215], [2.959, 0.388, 15.091], [8.55, 1.218, 21.919], [6.997, 3.204, 16.102], [4.595, 6.465, 22.29], [8.554, 8.216, 21.921], [1.838, 8.217, 20.531], [3.3, 4.715, 21.921], [7.402, 2.969, 22.348], [7.085, 8.216, 20.533], [5.964, 2.968, 20.821], [7.404, 9.966, 22.348], [2.198, 1.316, 18.381], [2.414, 8.042, 11.227], [5.966, 9.966, 20.822], [6.89, 9.894, 18.818], [0.45, 6.846, 15.052], [0.715, 2.968, 20.818], [1.874, 4.676, 17.117], [8.552, 4.718, 21.92], [1.829, 1.217, 20.53], [5.292, 9.709, 17.401], [0.717, 6.468, 20.821], [6.252, 3.039, 18.654], [10.422, 4.614, 17.81], [4.56, 8.223, 20.34], [4.592, 2.967, 22.289], [4.468, 9.76, 15.6], [9.616, 9.104, 13.167], [5.648, 7.602, 14.383], [0.531, 10.121, 11.578], [0.745, 9.467, 14.674], [8.071, 3.986, 14.436], [1.75, 8.51, 16.599], [2.02, 4.72, 14.407], [4.946, 4.695, 17.023]]}, "run_times": ["melt and quench of 2 cells with the learned potential PET-MAD, 64 runs (153 atoms): 2,117 to 4,718 s each on 4 vCPUs (AMD EPYC, Intel Xeon).", "r²SCAN relaxation, 128 runs (153 atoms): 93 to 873 s each on 16 vCPUs (AMD EPYC, Intel Xeon).", "HSE06 single point, 4 runs (153 atoms): 339 to 853 s each on 16 vCPUs (AMD EPYC, Intel Xeon)."]}